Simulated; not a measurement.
{"formula": "Ba8BiP4", "space_group": "F-43m", "property": "electric field gradients and quadrupole couplings", "method": {"name": "r²SCAN+rVV10", "program": "dft", "known_error": "In our tests on 74 crystals, none a known magnet or with a U, 83 quadrupole couplings lay typically 10% from the measured ones, but small ones can be far off, and in four salts with nearly degenerate d orbitals Fe's Mössbauer splittings were mostly 1.6 to 3 times too large."}, "notes": ["The gradients are for atoms at rest. Vzz is the tensor's principal value of largest size. A coupling is the size of eQVzz/h, for the isotope's tabulated quadrupole moment Q (Stone, IAEA, INDC(NDS)-0833, 2021). A site's number counts its element's sites in the structure's order.", "Spin–orbit coupling is left out, which can move the gradients at and beside Bi. In our tests it moved some heavy elements' by next to nothing, and Bi's in Bi₂Se₃ by over half.", "The gradients are those of the magnetic state, whose order, uneven filling of the orbitals or slight distortion can give a site a gradient or an asymmetry that the structure's symmetry forbids. Where it makes a site's atoms differ, the largest is given. An NQR line leaves out the hyperfine field of that order, which would split it.", "The remaining notes are on the crystal's structure and ground state.", "The ground state's two gaps alone don't show whether spin–orbit coupling has inverted the bands.", "Without spin–orbit coupling, the gap in r²SCAN+rVV10 of a compound of Pb, Bi or Po can be far wider than the real one, as it is in PbTe and Bi₂Te₃.", "r²SCAN+rVV10 can choose the wrong magnetic order, or give one to a crystal that really has none."], "caution": "The crystal's structure or ground state is in some doubt; see the notes after the results.", "structure": {"cell": {"a": 13.562}, "sites": [["Ba", "16e", 0.1424, 0.1424, 0.1424], ["Ba", "16e", 0.6116, 0.6116, 0.6116], ["Bi", "4a", 0, 0, 0], ["P", "16e", 0.3784, 0.3784, 0.3784]], "relaxed_in": "r²SCAN+rVV10", "starting_structure": "a calculated one from the Alexandria database"}, "values": {"sites": {"Ba1": {"Vzz_1e21_V_per_m2": -1.48, "asymmetry": 0.0, "Vzz_axis": "along ⟨111⟩ (towards a neighbouring Bi)", "isotope": "137Ba", "quadrupole_coupling_size_MHz": 8.47, "highest_NQR_line_MHz": 4.23}, "Ba2": {"Vzz_1e21_V_per_m2": 3.55, "asymmetry": 0.0, "Vzz_axis": "along ⟨111⟩", "isotope": "137Ba", "quadrupole_coupling_size_MHz": 20.3, "highest_NQR_line_MHz": 10.1}, "Bi": {"Vzz_1e21_V_per_m2": 0.0}, "P": {"Vzz_1e21_V_per_m2": -0.87, "asymmetry": 0.0}}}, "ground_state": {"method": "r²SCAN+rVV10", "program": "dft", "energy_above_hull_meV_per_atom": 135, "magnetic_order": "ferromagnetic", "kind_of_order_is_decided_in_this_method": false}, "notes_on_the_results": {"notes": ["The remaining notes are on the crystal's structure and ground state.", "The magnetic order is undecided, since a rougher run with opposed spins, which are slight within the atomic spheres, ended near or below parallel spins and wasn't followed up."]}, "run_times": {"this_property": ["r²SCAN+rVV10 single point with electric field gradients (13 atoms, 4×4×4 k-mesh, spin-polarised): 2.5 min on 4 vCPUs (Intel Xeon)."]}}